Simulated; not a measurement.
{"formula": "EuRh2P2", "space_group": "I4/mmm", "property": "altermagnetism and spin splitting", "method": {"name": "r²SCAN", "program": "dft", "known_error": "Its classing of a given order agreed with a second analysis for all 137 antiferromagnets in our tests, so it is as sure as the calculated order and structure."}, "notes": ["These values belong to the calculated collinear order, which may well not be the real one, and another order would have others.", "The remaining notes are on the crystal's structure and ground state.", "A real form can lie above another if it is made at high pressure or temperature. DFT can also misrank two forms, as r²SCAN puts rutile above anatase, and hcp Co above bcc.", "r²SCAN can make the volume of a compound of divalent Eu 5% too small.", "r²SCAN puts europium's filled 4f states too high, which often closes a gap.", "r²SCAN can choose the wrong magnetic order in a metal."], "structure": {"cell": {"a": 4.014, "c": 9.911}, "sites": [["Eu", "2a", 0, 0, 0], ["Rh", "4d", 0, 0.5, 0.25], ["P", "4e", 0, 0, 0.3846]], "relaxed_in": "r²SCAN", "starting_structure": "a calculated one from the Materials Project"}, "values": {"is_altermagnet": false, "largest_spin_moment_within_a_sphere_μB": 6.65}, "ground_state": {"method": "r²SCAN", "program": "dft", "energy_above_hull_meV_per_atom": 70, "magnetic_order": "antiferromagnetic"}, "notes_on_the_results": {"notes": ["In the calculated order, spins are parallel out to 5.68 Å, and opposed in all of the Eu–Eu pairs at 5.71 Å and in none at 8.03 Å. The real crystal's pattern can be another.", "It isn't an altermagnet, since a translation takes one spin's atoms to the other's, which makes the two spins' bands the same at every k-point. None of the orders that were searched is one.", "The remaining notes are on the crystal's structure and ground state.", "The crystal lies 70 meV per atom above another structure of this formula, one built by analogy with a form of EuIr₂P₂, in space group P3_221."]}}